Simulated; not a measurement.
{"formula": "Hg4SeS3", "space_group": "Pmn2_1", "property": "surface energy and work function", "of": {"face": "(0 1 0)", "termination": "Hg2SeS, with Hg2S2 at 1.22 Å beneath it as cut"}, "method": {"name": "r²SCAN+rVV10 on a slab", "program": "dft", "known_error": "In our r²SCAN tests, work functions were 0.2 eV too low on average and up to 0.7 (37 faces of 16 crystals), and five elements' mean surface energies within 21% of measurement; compounds' are untested."}, "notes": ["The surface stress is rough: in our test on one face of a metal, it went from 0.8 to 1.9 N/m with the mesh and the thickness.", "The cut breaks 3.5 Hg–S (2.55 Å) and 3.5 Hg–Se (2.66 Å) bonds per nm², for the two new faces together.", "The slab is bare and stoichiometric. A learned potential (PET-OMat) chose its cut and starting positions, from which r²SCAN+rVV10 relaxed it. A reconstruction may have been missed, and no other thickness was tried.", "The values leave out spin–orbit coupling."], "caution": "Some of these results are doubtful; see the notes after them.", "structure": {"cell": {"a": 8.417, "b": 7.297, "c": 6.884}, "sites": [["Hg", "2a", 0, 0.1611, 0], ["Hg", "2a", 0, 0.8212, 0.4847], ["Hg", "4b", 0.2442, 0.6625, 0.9818], ["Se", "2a", 0, 0.1648, 0.6124], ["S", "2a", 0, 0.8288, 0.1124], ["S", "4b", 0.2486, 0.3342, 0.1105]], "relaxed_in": "r²SCAN+rVV10", "starting_structure": "a calculated one from the Alexandria database", "slab": {"atoms": 32, "thickness_A": 14.6, "surface_cell": {"a": 6.88, "b": 8.42, "gamma": 90.0}}}, "values": {"surface_energy_J_per_m2": 0.31, "work_function_eV": null, "tensile_surface_stress_averaged_over_directions_N_per_m": 0.4, "outer_atoms_move_out_from_slab_middle_A": {"Hg": -0.64, "S": 0.2, "Se": 0.32}}, "ground_state": {"method": "r²SCAN+rVV10", "program": "dft", "energy_above_hull_meV_per_atom": 42, "magnetic_order": "none"}, "notes_on_the_results": {"notes": ["The crystal has next to no gap, but the slab has one of 0.45 eV, and its Fermi level is taken at the middle of that. So its levels are unreliable, and aren't given as values.", "The atoms of so soft a crystal can stay where the learned potential left them, with forces under the limit, so the outer atoms' moves are unsure.", "Another cut of this face gives 0.32 J/m².", "The remaining notes are on the crystal's structure and ground state.", "The ground state's bands, in r²SCAN+rVV10, touch or overlap only slightly, and that functional can close a real gap."]}, "run_times": {"this_property": ["The learned potential PET-OMat, first guess at the structure, which DFT may not use (16 atoms): 10 s on 4 vCPUs (AMD EPYC).", "The learned potential PET-OMat, screening and relaxations of candidate slabs, 3 runs (at most 112 atoms): from 37 s (1 face) to 6.0 min (13 faces) on 16 vCPUs, summing to 7.3 min.", "r²SCAN+rVV10 relaxation in a fixed cell, 2 runs (32 atoms, 24 k-points, cell with vacuum): 5.8 min (15 steps) and 7.2 min (7 steps) on 16 vCPUs (AMD EPYC).", "r²SCAN+rVV10 single point, 4 runs: from 5.2 min to 21 min (both of those: 32 atoms, 40 k-points, cell with vacuum) on 4 vCPUs, summing to 43 min.", "r²SCAN+rVV10 single point (16 atoms, 504 k-points): 55 s on 16 vCPUs (AMD EPYC).", "r²SCAN+rVV10 relaxation in a fixed cell, 3 runs (32 atoms, 30 k-points, cell with vacuum): from 69 s (6 steps) to 2.3 min (7 steps) on 16 vCPUs (AMD EPYC), summing to 4.6 min.", "r²SCAN+rVV10 single point, 3 runs (32 atoms, cell with vacuum): from 63 s (56 k-points) to 1.8 min (64 k-points) on 16 vCPUs (AMD EPYC), summing to 4.1 min.", "r²SCAN+rVV10 single point with band energies, 3 runs (32 atoms, cell with vacuum): from 74 s (56 k-points, bands at 16 k-points) to 2.4 min (64 k-points, bands at 20 k-points) on 16 vCPUs (AMD EPYC), summing to 5.0 min.", "Together these used 12 vCPU-hours.", "These runs were for 5 cuts of its faces together."]}}